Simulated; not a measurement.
{"formula": "BaAgN", "space_group": "C2/m", "property": "phonon spectrum", "method": {"name": "harmonic phonons by finite displacements in r²SCAN+rVV10", "program": "The DFT code for the forces and phonopy 4.13 for the interpolation, with our own scripts for the force constants and sums", "known_error": "Our tests against measurement had no spectrum whose electrons changed their state."}, "notes": ["Wavevectors q are in the reciprocal axes of the conventional cell."], "caution": "Some of these results are doubtful; see the notes after them.", "values": {"has_imaginary_modes": null, "highest_frequency_cm-1": null, "mean_frequency_cm-1": null, "zero_point_energy_meV_per_atom": null, "vibrational_entropy_J_per_K_mol_atoms": null, "isochoric_heat_capacity_J_per_K_mol_atoms": null}, "structure": {"cell": {"a": 8.112, "b": 4.486, "c": 7.967, "beta": 105.46}, "sites": [["Ag", "4i", 0.1612, 0, -0.0097], ["Ba", "4i", 0.4128, 0, 0.6932], ["N", "4i", 0.0781, 0, 0.5387]], "relaxed_in": "r²SCAN+rVV10", "starting_structure": "a calculated one from the Alexandria database"}, "ground_state": {"method": "r²SCAN+rVV10", "program": "dft", "energy_above_hull_meV_per_atom": 69, "magnetic_order": "none"}, "notes_on_the_results": {"notes": ["The spectrum isn't settled, since shifts of the atoms by about 0.003 Å changed the energy or the moments by more than harmonic forces allow.", "So the following numbers, which the forces give all the same, don't count as values. They may be far off, and show neither that the crystal is stable nor that it would distort. They were found by frozen waves at 6 distinct wavevectors, interpolated by phonopy from a superlattice that is at least 8 Å across. The lowest mode is 36 cm⁻¹ at q = (0, 0, 1/2).", "At Γ the optical modes are at 58, 64, 66, 74, 87, 92, 106, 176, 180, 197, 225, 297, 297, 314 and 1329 cm⁻¹. No mode elsewhere is higher.", "On the zone's boundary, where a wave doubles the cell, the lowest mode at each point is 36 cm⁻¹ at q = (0, 0, 1/2), 37 cm⁻¹ at q = (1/2, 1/2, 0), 37 cm⁻¹ at q = (1/2, 1/2, 1/2), 42 cm⁻¹ at q = (1, 0, 0) and 42 cm⁻¹ at q = (1, 0, 1/2). The softest has 85% of its kinetic energy on Ba, and moves the atoms mostly along a.", "With every imaginary mode, which is 0.2% of all, taken as a real one of the same size, the sums over the zone give a mean frequency of 203 cm⁻¹, a zero-point energy of 37.8 meV per atom, and at 298 K an entropy of 39.3 and a heat capacity of 22.5 J/(K·mol of atoms). The lowest gap in the spectrum runs from 346 to 1240 cm⁻¹."]}, "run_times": {"this_property": ["r²SCAN+rVV10 single point, 49 runs (spin-polarised): from 63 s (6 atoms, 720 k-points) to 10 min (12 atoms, 360 k-points) on 16 vCPUs, summing to 3.1 h.", "phonopy, phonon spectrum and thermal properties from given force constants (6 atoms): 2 s on 4 vCPUs (AMD EPYC).", "Together these used 49 vCPU-hours."]}}